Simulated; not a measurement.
{"formula": "La2RhSn3", "space_group": "Cm", "property": "plasma frequency and Fermi velocity", "method": {"name": "r²SCAN", "program": "The DFT code and BoltzTraP2 26.3.1", "known_error": "In our tests on 28 metals, its plasma frequencies missed the measured ones by 13% in the median and were mostly too high, most of all in the magnets Fe and FeSn, at 1.7 and 2.6 times the measured."}, "notes": ["BoltzTraP2 interpolated the bands from 956 irreducible k-points. The sums over the Fermi surface are at 300 K, without spin–orbit coupling. The plasma frequency is Drude's, unscreened. All electrons are taken to have one mean free path λ, which isn't calculated. Correlations that make electrons heavier are left out."], "caution": "The crystal's structure or ground state is in some doubt; see the notes after the results.", "values": {"plasma_frequency_eV": 2.53, "rms_fermi_velocity_1e5_m_per_s": 2.9, "resistivity_times_mean_free_path_1e-16_ohm_m2": 24.8, "lowest_plasma_frequency_eV": 2.23, "highest_plasma_frequency_eV": 2.81, "resistivity_times_mean_free_path_along_best_axis_1e-16_ohm_m2": 21.4, "resistivity_times_mean_free_path_along_worst_axis_1e-16_ohm_m2": 30.7}, "structure": {"cell": {"a": 11.54, "b": 4.762, "c": 7.639, "beta": 130.66}, "sites": [["La", "2a", 0, 0, 0], ["La", "2a", 0.1222, 0, 0.596], ["Rh", "2a", 0.3756, 0, 0.5599], ["Sn", "2a", 0.3782, 0, 0.2052], ["Sn", "2a", 0.6686, 0, 0.929], ["Sn", "2a", 0.7504, 0, 0.417]], "relaxed_in": "r²SCAN", "starting_structure": "a calculated one from the Alexandria database"}, "ground_state": {"method": "r²SCAN", "program": "dft", "energy_above_hull_meV_per_atom": 85, "magnetic_order": "none"}, "notes_on_the_results": {"notes": ["The plasma frequency is 2.81 eV at 10° from the normal to the bc plane, 2.51 along b and 2.23 at 10° from c, with a root mean square of 2.53. On their own k-mesh, these sums have 0.77 states per eV and atom at the Fermi level.", "The resistivity times λ is 21.4 × 10⁻¹⁶ Ω m² normal to the bc plane, 24.0 along b and 30.7 along c, with a harmonic mean of 24.8.", "The remaining notes are on the crystal's structure and ground state.", "Another structure of this formula, one built by analogy with a form of La₂RhSi₃, in space group P6_3/mmc, lies 39 meV per atom below the crystal."]}, "run_times": {"this_property": ["r²SCAN single point with band energies (6 atoms, 288 k-points, bands at 137 k-points): 35 s on 4 vCPUs (AMD EPYC).", "r²SCAN single point with band energies, 4 runs (6 atoms, 288 k-points): from 18 s (bands at 320 k-points) to 27 s (bands at 956 k-points) on 16 vCPUs (AMD EPYC), summing to 84 s.", "BoltzTraP2, band interpolation and Boltzmann transport, 3 runs (6 atoms): from 3 s (5 bands, 137 irreducible k-points) to 6 s (6 bands, 956 irreducible k-points) on 4 vCPUs (AMD EPYC), summing to 12 s.", "Together these used 26 vCPU-minutes."]}}